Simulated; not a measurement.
{"formula": "Ni2GaO2(BO3)", "space_group": "Pbam", "property": "Bader charges", "method": {"name": "r²SCAN+U (U = 2.4 eV on Ni), with Bader's analysis of the density", "program": "our DFT code", "known_error": "In our tests on over 100 crystals, our DFT code's and VASP's mean charges of an element differed by 0.01 e in the median, and by about 0.3 e at most, in perchlorates, where our DFT code's match a calculation with all the electrons."}, "notes": ["Sites are numbered by element in the order of the structure's list, and are given only where an element's atoms differ by 0.05 e or more.", "A Bader charge is not an oxidation state: in a salt it's usually smaller, and in an alloy it also counts how the atoms share the space.", "Our own script averages the atoms' charges, and gives any maximum of the density on a bond between two like atoms of a non-metal or metalloid to those atoms.", "The remaining notes are on the crystal's structure and ground state.", "In our tests on oxides of divalent Mn or Ni, the gap in r²SCAN with a U was mostly too narrow, by up to 1.8 eV.", "r²SCAN+U can choose the wrong magnetic order, or give one to a crystal that really has none."], "structure": {"cell": {"a": 9.255, "b": 12.168, "c": 2.964}, "sites": [["Ni", "2a", 0, 0, 0], ["Ni", "2d", 0, 0.5, 0.5], ["Ni", "4g", 0.0012, 0.2816, 0], ["Ga", "4h", 0.2385, 0.8841, 0.5], ["B", "4h", 0.2288, 0.1389, 0.5], ["O", "4g", 0.11, 0.8567, 0], ["O", "4g", 0.1205, 0.4215, 0], ["O", "4h", 0.1231, 0.6403, 0.5], ["O", "4h", 0.1523, 0.0411, 0.5], ["O", "4h", 0.1543, 0.2376, 0.5]], "relaxed_in": "r²SCAN+U (U = 2.4 eV on Ni)", "starting_structure": "a measured one from the Crystallography Open Database"}, "values": {"mean_charges_e": {"Ni": 1.35, "Ga": 2.0, "B": 2.41, "O": -1.42}, "charges_of_unlike_sites_e": {"O1": -1.29, "O2": -1.32, "O3": -1.49, "O4": -1.5, "O5": -1.5}, "mean_basin_volumes_Å3": {"Ni": 8.6, "Ga": 7.0, "B": 1.5, "O": 11.5}}, "ground_state": {"method": "r²SCAN+U", "program": "our DFT code", "energy_above_hull_meV_per_atom": 0, "magnetic_order": "antiferromagnetic"}, "run_times": {"this_property": ["Our DFT code, r²SCAN+U single point with Bader charges (36 atoms, 108 k-points, spin-polarised): 67 s on 16 vCPUs (AMD EPYC)."]}}